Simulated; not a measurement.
{"formula": "Ba4Mn3O10", "space_group": "Cmce", "property": "magnetic ground state among collinear orders", "method": {"name": "r²SCAN+U (U = 1.7 eV on Mn)", "program": "dft", "known_error": "On oxides and halides with a U in our tests, it told rightly whether a magnet has a net moment or is an antiferromagnet in 158 of 184, missed measured ordered moments by 0.3 μB on average, and gave an order to 10 of 11 that really have none. Its competing phases and elements may have used one too. Put on one zero, their energies agreed within 0.13 meV per atom in nine of ten, but about one magnetic run in fifty ended in another state."}, "notes": ["The moments are spins alone, and a site's is that within a sphere whose radius is about 0.4 of its atom's shortest bond.", "A label such as Mn1 counts that element's sites, in the structure's order.", "In our tests on oxides, the gap in r²SCAN with a U missed measured ones by 0.5 eV on average, and was about as often too wide as too narrow."], "caution": "Some of these results are doubtful; see the notes after them.", "values": {"magnetic_order": "antiferromagnetic", "kind_of_order_is_decided_in_this_method": true, "net_moment_μB_per_formula_unit": 0.0, "site_moments_μB": {"Mn1": [2.55, -2.55], "Mn2": [2.46, -2.46], "O3": [0.03, -0.03]}, "list_of_orders": [{"order": "spins opposed in all of the Mn1–Mn2 pairs at 2.56 Å, all of the Mn2–Mn2 pairs at 3.78 Å, all at 5.84 Å and all of the Mn1–Mn1 pairs at 7.01 Å", "energy_meV_per_magnetic_atom": -15.6}, {"order": "the ground state's order (spins opposed in all of the Mn1–Mn2 pairs at 2.56 Å, all of the Mn2–Mn2 pairs at 3.78 Å, none at 5.84 Å and all of the Mn1–Mn1 pairs at 7.01 Å)", "energy_meV_per_magnetic_atom": -15.5}, {"order": "spins opposed in all of the Mn1–Mn2 pairs at 2.56 Å, half of the Mn2–Mn2 pairs at 3.78 Å, half at 5.84 Å and half of the Mn1–Mn1 pairs at 7.01 Å", "energy_meV_per_magnetic_atom": -13.5}, {"order": "parallel spins", "energy_meV_per_magnetic_atom": 0}]}, "structure": {"cell": {"a": 5.692, "b": 13.131, "c": 12.782}, "sites": [["Ba", "8f", 0, 0.0385, 0.3587], ["Ba", "8f", 0, 0.2442, 0.111], ["Mn", "4a", 0, 0, 0], ["Mn", "8f", 0, 0.1239, 0.8472], ["O", "8e", 0.25, 0.383, 0.25], ["O", "8f", 0, 0.0331, 0.1447], ["O", "8f", 0, 0.2384, 0.3535], ["O", "16g", 0.2193, 0.1027, 0.9619]], "relaxed_in": "r²SCAN+U (U = 1.7 eV on Mn)", "starting_structure": "a calculated one from the Materials Project"}, "ground_state": {"method": "r²SCAN+U", "program": "dft", "energy_above_hull_meV_per_atom": 0}, "notes_on_the_results": {"notes": ["By their coarse meshes of k-points, the list's energies can be several meV off.", "Spins are opposed in all of the Mn1–Mn2 pairs at 2.54 Å. The spins form alternating (001) layers, 1.9 to 2.5 Å apart. The pairs that O bridges at over 140° are Mn–O–Mn at 3.78 Å (174°), all opposed.", "This is the lowest state found from 20 collinear starts. The list's distances and energies, per Mn, are from rougher runs with fewer k-points, on the structure relaxed from parallel spins. With the two compared states relaxed and with the full k-points, this state lies 19.6 meV per Mn below parallel spins. The order that is lowest in the list has no final run to set against this one, so the pattern of the opposed spins is in doubt. In rougher runs, whose k-points may differ, another magnetic order has nearly the lowest one's energy, and a gap in r²SCAN+U that is about 0.3 eV narrower. The list leaves out further states, from −12.2 up."]}}